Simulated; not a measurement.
{"formula": "In4AsP3", "space_group": "Amm2", "property": "point defect", "of": {"defect": "As vacancy"}, "method": {"name": "HSE06 supercell at one k-point, with the atoms held where r²SCAN+rVV10 left them after a search in PBEsol, and corrected for its size", "program": "VASP 6.6.1, with our DFT code for the band gap and the permittivities, and pydefect 0.10.1 for the correction", "known_error": "This sort of defect wasn't checked systematically, but donors' levels deeper than 0.1 eV were 0.3 eV from measured ones on average, and anion vacancies' 0.5 eV."}, "notes": ["Charges from +1 to −5 were calculated, in a supercell of 48 atoms whose images lie 11.1 Å apart. There, at one mean-value k-point, away from Γ, VASP relaxed 21 defect structures with PBEsol, and then, with r²SCAN+rVV10, the best at each charge that the defect held. A relaxation stops, often at its first step in the second functional, once it is predicted to gain under 4 meV more in the first or 8 meV in the second, and that gain is counted. One that runs out of steps may have up to 50 meV left. The size correction (after Kumagai and Oba) uses a static permittivity of 13.1 to 13.2 by axis."], "caution": "The crystal's structure or ground state is in some doubt; see the notes after the results.", "structure": {"cell": {"a": 4.195, "b": 8.392, "c": 11.87}, "sites": [["In", "2a", 0, 0, 0], ["In", "2a", 0, 0, 0.4955], ["In", "4e", 0.5, 0.2456, 0.2438], ["As", "2b", 0.5, 0, 0.8704], ["P", "2b", 0.5, 0, 0.371], ["P", "4d", 0, 0.2493, 0.6208]], "relaxed_in": "r²SCAN+rVV10", "starting_structure": "a calculated one from the Materials Project"}, "values": {"host_band_gap_eV": 1.1, "stable_charges": [1, -1], "transition_levels": [{"charges": "+1/-1", "above_valence_band_eV": 0.91, "below_conduction_band_eV": 0.2}]}, "ground_state": {"method": "r²SCAN+rVV10", "program": "our DFT code", "energy_above_hull_meV_per_atom": 4, "magnetic_order": "none"}, "notes_on_the_results": {"notes": ["VASP then ran HSE06 on three of the defect's structures and on the perfect cell, with the atoms held. Those are the states that were stable in r²SCAN or might become so, and the hybrid hasn't tested any other charge. The valence-band top is the perfect cell's highest level, moved by r²SCAN's step from its k-point to the true top, and the gap of 1.1 eV is HSE06's by our DFT code.", "As the Fermi level rises through the gap, the defect's charge goes from +1 to −1. (+1/−1) lies 0.91 eV above the valence-band top and 0.20 eV below the conduction-band bottom. It takes more than one electron at once (negative U), and there the charge 0 lies 0.15 eV higher.", "Counting from the valence-band top, the study from r²SCAN+rVV10's energies, in the same gap, has (+1/−1) at 0.77 eV.", "At a charge of −1, its 4 nearest In (at first 2.61 Å away) move about 0.4 Å inwards. At a charge of +1, its 4 nearest In (at first 2.61 Å away) move by up to 0.4 Å outwards and 0.5 Å inwards.", "The remaining notes are on the crystal's structure and ground state.", "At its size, the gap in r²SCAN+rVV10 is typically 20 to 40% too narrow, by our tests, and can be under half the real one."]}, "run_times": {"this_property": ["Our DFT code, r²SCAN single point, 2 runs (8 atoms): 9 s (54 k-points) and 14 s (225 k-points) on 4 vCPUs (AMD EPYC).", "Our DFT code, r²SCAN single point with band energies (8 atoms, 120 k-points, bands at 124 k-points): 11 s on 16 vCPUs (AMD EPYC).", "Our DFT code, r²SCAN single point with band energies, 2 runs (8 atoms, bands at 4 k-points): 7 s (96 k-points) and 10 s (120 k-points) on 4 vCPUs (AMD EPYC).", "Our DFT code, HSE06 single point with band energies (8 atoms, 105 k-points, bands at 1 k-point): 61 s on 16 vCPUs (AMD EPYC).", "Our DFT code, r²SCAN DFPT Γ-point phonons, permittivity and Born charges with their ground state (8 atoms, 225 k-points, further k-points of its own for the field's response): 78 s on 16 vCPUs (AMD EPYC).", "pydefect, finite-size charge corrections, 26 runs: 2 to 3 s each on 4 vCPUs, summing to 56 s.", "Its runs, timed or not, include those on the perfect crystal, and the semilocal search for the defect's structures."]}}